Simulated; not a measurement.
{"material": "amorphous Si₅₀S₅₀", "nominal_atomic_percent": {"S": 50.0, "Si": 50.0}, "how_its_cells_were_made": "A learned potential (a NEP) cooled 6 melts of about 100 atoms (starting temperature 1200 K) at 0.7 K/ps, under 0.3 GPa, and another, PET-MAD, annealed them. VASP, in r²SCAN+rVV10 without spin, then relaxed each glass's atoms and volume at 0 K. The melts were cooled under a load, which was chosen to bring six trial glasses near their measured densities. So fast a quench leaves more disorder than a real glass has, and the composition may really crystallise or unmix.", "cell": "Number 3 of 6. One cell's values scatter about the glass's.", "atoms_in_the_cell": {"S": 50, "Si": 50}, "structure": {"method": "A learned potential's quench, last relaxed in r²SCAN+rVV10 by our DFT code.", "cubic_cell_side_angstrom": 13.429, "positions_angstrom": {"S": [[4.93, 2.08, 11.32], [13.23, 10.86, 12.86], [2.23, 10.95, 7.3], [9.8, 9.13, 4.11], [7.78, 9.02, 6.76], [8.22, 0.8, 9.86], [4.28, 6.49, 5.18], [6.18, 9.4, 3.73], [3.99, 11.91, 4.45], [6.73, 1.84, 1.52], [11.69, 9.55, 7.87], [9.83, 0.56, 6.89], [4.68, 12.02, 11.19], [5.06, 4.13, 8.45], [13.35, 7.42, 10.26], [8.81, 6.66, 2.2], [13.14, 12.81, 8.72], [8.42, 11.99, 4.71], [3.74, 2.29, 5.14], [8.23, 5.45, 5.18], [2.26, 3.81, 10.11], [2.64, 0.08, 13.13], [12.83, 8.38, 5.05], [6.47, 9.19, 11.96], [8.46, 3.67, 7.99], [7.23, 2.2, 4.92], [9.94, 6.35, 10.28], [6.26, 11.5, 8.6], [11.71, 5.46, 3.91], [10.16, 2.62, 13.03], [11.89, 11.89, 5.37], [11.9, 6.05, 7.39], [3.32, 3.27, 1.41], [1.62, 6.59, 2.81], [7.68, 3.96, 11.36], [12.78, 5.29, 12.93], [4.47, 10.74, 1.05], [12.0, 8.26, 1.53], [12.85, 0.64, 11.92], [0.72, 2.07, 7.3], [1.78, 8.29, 13.38], [4.75, 5.82, 11.77], [6.54, 7.18, 9.13], [3.64, 0.83, 8.35], [11.36, 2.41, 9.4], [10.76, 11.57, 2.03], [5.79, 5.21, 2.46], [9.17, 10.91, 9.75], [1.41, 5.46, 6.12], [9.62, 12.69, 12.64]], "Si": [[9.49, 1.87, 8.52], [3.02, 11.48, 2.42], [4.83, 8.53, 8.92], [11.5, 0.17, 1.99], [13.05, 7.87, 7.12], [11.0, 9.91, 10.06], [10.58, 2.04, 5.51], [1.87, 8.39, 7.63], [12.86, 2.68, 5.7], [6.54, 7.18, 11.24], [11.11, 0.71, 13.17], [12.76, 4.99, 5.73], [11.81, 0.42, 10.07], [10.33, 1.85, 3.19], [7.84, 4.98, 3.11], [9.71, 12.86, 10.52], [1.67, 10.03, 12.1], [3.73, 5.3, 9.64], [0.25, 9.43, 0.94], [0.29, 12.04, 4.2], [11.57, 7.07, 13.26], [9.65, 5.92, 0.42], [11.24, 4.19, 0.57], [1.2, 9.22, 9.91], [0.31, 0.34, 2.64], [3.1, 8.26, 5.61], [0.38, 2.49, 3.54], [2.64, 3.26, 3.53], [5.88, 9.87, 7.28], [2.86, 7.43, 9.44], [8.09, 2.61, 2.98], [5.44, 3.55, 1.18], [8.69, 3.46, 5.87], [2.11, 12.34, 5.73], [10.32, 11.2, 4.07], [3.94, 2.63, 9.47], [11.89, 3.62, 2.76], [1.33, 8.29, 4.1], [2.5, 1.17, 6.51], [7.96, 9.89, 4.84], [11.37, 7.82, 11.05], [8.46, 5.92, 11.83], [1.14, 10.25, 2.92], [5.72, 3.87, 12.22], [2.54, 0.25, 1.88], [5.5, 10.3, 10.27], [3.38, 11.55, 12.8], [4.72, 9.95, 5.24], [2.6, 5.46, 4.33], [12.96, 10.77, 9.29]]}}, "density": {"method": "The volume that VASP's r²SCAN+rVV10 gave after the learned potential's quench.", "known_error": "It was about 4% under the measured density in 32 chalcogenide glasses and films.", "g_per_cm3": 2.06}, "thermal_conductivity": {"method": "Calculated by the harmonic theory of Allen and Feldman, in r²SCAN+rVV10 without spin, by our plane-wave PAW DFT code. That relaxed the cell's atoms again at its volume, to 0.003 eV/Å, and found its force constants by perturbation theory, at 300 eV and Γ. They were interpolated to 4×4×4 wavevectors, with the long-ranged forces of the Born charges. A mode's diffusivity sums its couplings to the others by the heat flux, and we gave that sum's delta function a Gaussian's standard deviation of 0.86 meV, which is four spacings of the lower half of the modes. The modes have Bose–Einstein statistics, and the structure is frozen at every temperature. Anharmonicity, the long free paths of sound waves, any electrons' heat and a film's interfaces are left out.", "known_error": "It usually reads low, and it failed its check on changes. For about 35 chalcogenide glasses and films at room temperature, it gave a median of about 0.75 of the measured value, and 0.6 to 1.15 for eight in ten. Most bulk selenides read about 0.7, as did Ge₂Sb₂Te₅, the best-measured film, while one laboratory's films and two Te-rich glasses mostly read high. It followed the changes among bulk Ge–Ga–Se glasses, but among like tellurides it did worse than assuming none. Other temperatures are unchecked, and many such glasses soften or crystallise below 600 K.", "at_300_k_w_per_m_k": 0.364, "along_x_y_and_z_at_300_k_w_per_m_k": [0.317, 0.373, 0.403], "by_temperature_w_per_m_k": {"100 K": 0.254, "150 K": 0.304, "200 K": 0.333, "250 K": 0.352, "300 K": 0.364, "400 K": 0.378, "500 K": 0.385, "600 K": 0.389}}, "dielectric_response": {"method": "Perturbation theory in r²SCAN+rVV10 by our DFT code, on one shifted k-point, with the ions' part from the harmonic modes at Γ. One soft mode can dominate that part in a cell.", "known_error": "These weren't checked against measurements, and defect levels in a quenched cell's gap can inflate them. In 99 chalcogenide cells the electronic constant was a median 6% above that of a method in VASP, and the static one 9%.", "electronic_dielectric_constant": 5.9, "static_dielectric_constant": 8.42, "mean_born_charges_e": {"S": -1.51, "Si": 1.51}}, "run_times": ["r²SCAN+rVV10 relaxation, perturbation theory with a field and Allen–Feldman sums in our DFT code (100 atoms): 373 s on 16 vCPUs (AMD EPYC)."]}